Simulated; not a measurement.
{"formula": "TiZn3Ga3", "space_group": "R-3m", "property": "electric field gradients and quadrupole couplings", "method": {"name": "r²SCAN", "program": "dft", "known_error": "In our tests on 74 crystals, 83 quadrupole couplings of various elements lay typically 10% from the measured ones, and within 25% four times in five, though small ones can be far off."}, "notes": ["The gradients are for atoms at rest. Vzz is the tensor's principal value of largest size. A coupling is the size of eQVzz/h, for the isotope's tabulated quadrupole moment Q (Stone, IAEA, INDC(NDS)-0833, 2021)."], "caution": "Some of these results are doubtful; see the notes after them.", "structure": {"cell": {"a": 5.362, "c": 13.885}, "sites": [["Ti", "3a", 0, 0, 0], ["Zn", "9d", 0.5, 0, 0.5], ["Ga", "9e", 0.5, 0, 0]], "relaxed_in": "r²SCAN", "starting_structure": "a calculated one, made by putting other elements into a structure from the Materials Project or the Crystallography Open Database and relaxing it with the learned potential PET-OMat"}, "values": {"sites": {"Ti": {"Vzz_1e21_V_per_m2": 0.34, "asymmetry": 0.0, "isotope": "49Ti", "quadrupole_coupling_size_MHz": 2.05, "highest_NQR_line_MHz": 0.44}, "Zn": {"Vzz_1e21_V_per_m2": -7.82, "asymmetry": 0.48, "isotope": "67Zn", "quadrupole_coupling_size_MHz": 23.1, "highest_NQR_line_MHz": 6.64}, "Ga": {"Vzz_1e21_V_per_m2": -11.0, "asymmetry": 0.28, "Vzz_axis": "at right angles to c (towards a neighbouring Ti)", "isotope": "69Ga", "quadrupole_coupling_size_MHz": 45.5, "highest_NQR_line_MHz": 23.1}}}, "ground_state": {"method": "r²SCAN", "program": "dft", "energy_above_hull_meV_per_atom": 19, "magnetic_order": "none"}, "notes_on_the_results": {"notes": ["By Löwdin's projections, Ga's p orbital along the axis of Vzz holds 0.95 electrons, and the two across it 0.79 each on average. These counts move charge from anions to cations, so they compare only between sites with like neighbours, and to about 0.03 electron. In our tests an imbalance of under 0.2 electron followed the gradient poorly.", "At Ti and Zn, a coarser mesh of k-points may change the gradient by up to a quarter, or by 0.04 × 10²¹ V/m² where it is small."]}, "run_times": {"this_property": ["r²SCAN single point with electric field gradients (7 atoms, 15×15×15 k-mesh): 12 s on 16 vCPUs (AMD EPYC).", "r²SCAN single point with electric field gradients (7 atoms, 12×12×12 k-mesh): 24 s on 4 vCPUs (AMD EPYC).", "r²SCAN single point (7 atoms, 9×9×9 k-mesh): 18 s on 4 vCPUs (AMD EPYC).", "Together these used 6.0 vCPU-minutes."]}}